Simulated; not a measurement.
{"material": "amorphous Sn₆₀Zn₄₀ oxide", "nominal_atomic_percent": {"O": 61.54, "Sn": 23.08, "Zn": 15.38}, "how_its_cells_were_made": "The learned potential PET-MAD-S 1.6 cooled 6 melts of about 100 atoms (starting temperature 3200 to 3500 K) at 69 to 77 K/ps, with its pressure corrected to DFT's, to 45% of their starting temperature, and then to 300 K in a few ps. VASP, in r²SCAN+rVV10 without spin, then relaxed each glass's atoms and volume at 0 K. Springs kept the hot anions from pairing. So fast a quench leaves more disorder than a real glass has, and the composition may really crystallise or unmix.", "cell": "Number 2 of 6. One cell's values scatter about the glass's.", "atoms_in_the_cell": {"O": 62, "Sn": 23, "Zn": 16}, "structure": {"method": "A learned potential's quench, last relaxed in r²SCAN+rVV10 by our DFT code.", "cubic_cell_side_angstrom": 10.759, "positions_angstrom": {"O": [[2.7, 2.11, 5.17], [10.64, 9.03, 5.49], [6.67, 0.25, 9.53], [4.57, 3.08, 2.76], [2.4, 5.12, 6.71], [0.05, 9.39, 8.33], [9.07, 5.94, 1.26], [7.68, 8.64, 8.3], [4.94, 3.33, 5.65], [3.24, 4.04, 8.82], [4.08, 5.56, 4.18], [10.33, 9.75, 2.08], [6.81, 1.7, 6.3], [5.19, 0.55, 4.14], [3.33, 0.39, 1.32], [2.4, 7.61, 4.97], [5.62, 10.21, 6.75], [1.45, 2.03, 8.09], [10.39, 3.58, 9.74], [8.06, 8.39, 2.64], [7.52, 3.18, 3.6], [3.1, 10.27, 6.12], [2.68, 4.53, 1.67], [8.44, 5.29, 9.12], [9.08, 1.38, 8.21], [2.06, 8.78, 0.33], [0.62, 7.02, 2.32], [1.37, 4.15, 4.23], [8.83, 1.56, 0.7], [2.53, 7.78, 8.07], [4.97, 8.55, 9.29], [0.82, 0.22, 4.04], [2.56, 9.36, 2.97], [10.51, 6.77, 7.11], [9.47, 5.32, 4.07], [4.65, 1.85, 7.76], [5.53, 9.29, 1.07], [0.51, 0.53, 10.7], [4.75, 7.48, 6.71], [9.98, 1.93, 5.23], [10.19, 3.66, 2.06], [5.79, 5.49, 8.22], [10.41, 4.13, 7.13], [6.52, 0.87, 1.63], [8.11, 7.14, 6.15], [8.45, 9.42, 0.3], [4.84, 5.05, 0.21], [1.29, 5.79, 9.57], [6.52, 5.73, 2.7], [4.23, 7.06, 1.98], [6.82, 7.09, 0.15], [7.93, 4.1, 6.59], [8.1, 0.21, 3.76], [6.94, 3.07, 9.05], [7.23, 3.84, 0.77], [4.64, 2.19, 10.63], [2.0, 2.69, 10.62], [10.21, 7.56, 10.36], [1.34, 1.84, 2.23], [5.55, 8.62, 3.85], [3.19, 10.55, 9.05], [8.35, 10.06, 6.23]], "Sn": [[10.72, 2.37, 0.6], [4.04, 9.22, 7.64], [6.64, 5.22, 10.09], [7.33, 0.33, 7.63], [9.27, 5.51, 6.01], [8.29, 4.55, 2.47], [8.85, 3.4, 8.33], [1.75, 9.45, 4.87], [1.11, 8.02, 9.45], [1.29, 4.08, 8.28], [8.36, 10.67, 1.83], [9.41, 8.52, 7.06], [6.23, 7.67, 2.13], [4.54, 1.23, 5.89], [9.66, 7.86, 1.53], [1.4, 10.45, 1.6], [3.2, 4.1, 5.13], [3.24, 1.85, 9.11], [3.24, 2.45, 1.42], [6.71, 1.97, 10.75], [6.78, 8.97, 10.09], [0.87, 2.21, 4.24], [4.61, 5.09, 2.26]], "Zn": [[4.36, 7.39, 4.78], [9.98, 5.59, 10.29], [6.58, 7.14, 7.34], [8.19, 2.55, 5.25], [9.7, 10.71, 4.84], [6.15, 1.97, 3.22], [3.93, 5.93, 7.84], [0.14, 0.58, 8.7], [3.89, 9.62, 10.67], [0.48, 5.2, 2.86], [1.54, 6.87, 6.45], [4.51, 10.13, 2.71], [2.41, 7.54, 2.12], [2.91, 5.0, 10.54], [5.93, 3.55, 7.3], [6.74, 9.9, 4.78]]}}, "density": {"method": "The volume that VASP's r²SCAN+rVV10 gave after the learned potential's quench.", "known_error": "It was 4% from the measured density (root mean square) in 45 oxide glasses and dense films.", "g_per_cm3": 6.36}, "thermal_conductivity": {"method": "Calculated by the harmonic theory of Allen and Feldman, in r²SCAN+rVV10 without spin, by our plane-wave PAW DFT code. That relaxed the cell's atoms again at its volume, to 0.003 eV/Å, and found its force constants by perturbation theory, at 500 eV and Γ. They were interpolated to 4×4×4 wavevectors, with the long-ranged forces of the Born charges. A mode's diffusivity sums its couplings to the others by the heat flux, and we gave that sum's delta function a Gaussian's standard deviation of 1 meV, which is four spacings of the lower half of the modes. The modes have Bose–Einstein statistics, and the structure is frozen at every temperature. Anharmonicity, the long free paths of sound waves, any electrons' heat and a film's interfaces are left out.", "known_error": "It usually reads low, and it failed its check on films. For about 55 bulk oxide glasses at room temperature, it gave a median 0.8 of the measured value, and 0.65 to 1.1 for eight in ten. About a quarter of those were measured as diffusivities, which we multiplied by our own heat capacities. For 19 oxide and nitride films the median was 0.8 too, but that range was 0.5 to 1.6, and it predicted the changes between one laboratory's films no better than assuming none. In–Zn and In–Ga–Zn oxides read 0.45 to 0.75, and no oxide of Hf or Zr could be checked. Other temperatures are nearly unchecked, and the cold values can be much lower still, as Si₃N₄'s was at 100 K.", "at_300_k_w_per_m_k": 0.843, "along_x_y_and_z_at_300_k_w_per_m_k": [0.896, 0.875, 0.759], "by_temperature_w_per_m_k": {"100 K": 0.455, "150 K": 0.61, "200 K": 0.717, "250 K": 0.792, "300 K": 0.843, "400 K": 0.907, "500 K": 0.941, "600 K": 0.961}}, "dielectric_response": {"method": "Perturbation theory in r²SCAN+rVV10 by our DFT code, on a shifted 2×2×2 mesh, with the ions' part from the harmonic modes at Γ. One soft mode can dominate that part in a cell.", "known_error": "These weren't themselves checked against measurements. In 356 oxide cells both constants were a median 2% above those of a method in VASP, whose static constant erred by about 25% against measured oxides. That one was 1.6 to 1.8 times too high for five of nine films with much La or Zr, and only 0.4 to 0.6 of the four highest measured constants, those of Nb₂O₅, SrTa₂O₆, LaLuO₃ and a bismuth borate.", "electronic_dielectric_constant": 4.26, "static_dielectric_constant": 16.2, "mean_born_charges_e": {"O": -2.07, "Sn": 4.04, "Zn": 2.24}}, "run_times": ["r²SCAN+rVV10 relaxation, perturbation theory with a field and Allen–Feldman sums in our DFT code (101 atoms): 568 s on 16 vCPUs (AMD EPYC)."]}